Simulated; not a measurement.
{"fragment": "Cu(iPr-amd)", "formula": "CuC8H17N2", "covered_by": "Al*, 29 in the cell, or 15.9 a nm²", "abbreviations": {"iPr-amd": "N,N'-diisopropylacetamidinate, C8H17N2"}, "face": "θ-CuAl₂(001)", "about": "Part of a network of reactions for the thermal atomic layer deposition of CuAl2 on itself. The slab was cut from the crystal at rev-vdW-DF2's lattice (a = 6.044, c = 4.870 Å), and is 7.1 Å thick, with its lowest 55% of atoms held and Al outermost. In rev-vdW-DF2 it had the lowest surface energy of 29 endings of 9 low-index faces that aren't polar, each in its smallest cell, at chemical potentials midway between those of the film's equilibria with its two neighbouring solids. In rev-vdW-DF2's tests of this slab with Cl, CO and an adatom, a finer k-mesh than the energies' moved an energy of adsorption by up to 0.07 eV (5.8%), a wider cell (where the site was the same) by 0.02 eV (1.8%), and more held layers by 0.10 eV (8.0%), where the percentages are of those energies' mean size. The film is taken to be this form of the crystal, though it may grow in another, or be amorphous.", "method": "Plane-wave PAW DFT in our DFT code. rev-vdW-DF2 made the structures and vibrations, from starts that learned potentials proposed, and r²SCAN+rVV10, optB88-vdW and RPBE are single points on those structures. optB88-vdW is close kin to rev-vdW-DF2, so their agreement shows little. RPBE has no dispersion, so it binds large fragments too weakly, to the slab and to each other. A star marks what is adsorbed. Energies are electronic, with no zero-point energy unless they say so. PET-MAD ran with D3 dispersion. The slab is Al80Cu30, with its lowest 60 atoms held, in a cell of 1.83 nm² by 27.5 Å, with a dipole correction. Its k-mesh is 2×2 shifted for structures and 3×3 for energies, which are extrapolated from a Gaussian smearing of 0.2 eV. Each energy had a search for lower electronic states. rev-vdW-DF2's also tested for a magnet, and the other methods have spin only where it found one. In a bond or a structure the slab's atoms are marked (s) and the layer's (l), and z is from the slab's highest atom under the layer alone. Atoms count as bonded within 1.22 times the sum of their covalent radii plus 0.1 Å, and hollows of different stacking aren't told apart. Wavenumbers are with the slab held still, so by the reduced mass the stretch of a bond to one of its atoms is too low, by up to about half where that atom is much the lighter. The layer is held still too, so the stretch of a heavy atom's bond to one of its light atoms can be several times too low. The layer serves as the surface. Its atoms stay near their places in the lowest arrangement found in which all touch the slab, and none of the slab's moves by over about 1.8 Å. Each energy is taken against that layer alone. Whatever the equation names is added to the whole layer. Whether such a layer would form, or last at a process's temperature, isn't tested here.", "the_layer_alone_in_rev-vdW-DF2": {"copies_by_their_bonds": {"Al to 4 Al and 1 Cu": 9, "Al to 2 Al": 7, "Al to 1 Al": 7, "no bond to the slab": 3, "Al to 3 Al": 2, "Al to 3 Al and 1 Cu": 1}, "contacts_of_bonding_length_between_copies": {"Al–Al": 73}}, "known_errors": ["Against 9 binding energies of H, O and small molecules on Ru, Rh and Ir, derived from measurements, the mean absolute error was 0.33 eV (29% of the mean size) in rev-vdW-DF2, 0.49 (43%) in r²SCAN+rVV10, 0.33 (29%) in optB88-vdW and 0.29 (25%) in RPBE. In rev-vdW-DF2, all of them were too strong. RPBE's error is mostly that of NH₃ and two alkanes, which it binds too weakly or not at all. In rev-vdW-DF2, 7 differences between them of over 0.2 eV (0.61 on average) were 25% off, and 100% had the right sign. So rev-vdW-DF2 missed our pass mark (0.2 eV and 25%, with differences under 50% off and 85% right in sign). Trends between faces are barely tested. No measured case had a halogen, a precursor or a large ligand, or was on Mo or a compound.", "In all 26 whole reactions that were checked against tabulated enthalpies (of metal halides, carbonyls and RuO₄), all four methods put the way from the gaseous precursor to the film too far uphill, by a mean 1.6 to 1.9 eV a molecule (47% to 57% of the mean size). Their spread doesn't show this error, and how it's shared among the steps is unknown.", "That check is of clean faces. Among spectators only two values were checked, water's binding among O on Ru and CO's barrier to burning among O on Rh (with 0.44 of a layer, against the measured 0.5), and the mean absolute error was 0.18 eV (20% of the mean size) in rev-vdW-DF2, 0.33 (37%) in r²SCAN+rVV10, 0.18 (21%) in optB88-vdW and 0.27 (30%) in RPBE. These are too few for a pass.", "A lower arrangement may exist. A fragment that is no step's reactant has seldom had such a start.", "Of 161 random states and tops on covered faces, a search twice as long from another seed found one lower by over 0.1 eV for 29 (18%), by 1.12 eV at most, and only a higher one for 25. It found one for 1 of the 2 that had none.", "In 14 random cases with no spin in the narrower cells, VASP's r²SCAN+rVV10 gave the saddles' heights over their two ends within 0.008 eV of this program's on average (1.0% of their mean size), and 0.04 eV at worst."], "search": "The learned potential PET-MAD relaxed 112 starts, and then 96 changes to the lowest. The starts brought the free molecule down onto the layer, so a lower form may lie behind a barrier. Another learned potential relaxed the lowest again, with more starts. DFT relaxed 4 of the proposed structures.", "reaction": "Cu(iPr-amd)(g) → Cu(iPr-amd)*", "its_energy_eV": {"covered": {"rev-vdW-DF2": -4.62, "r²SCAN+rVV10": -5.18, "optB88-vdW": -4.7, "RPBE": -3.15, "range": "2.03 eV, 46% of their mean size (0.56 eV without RPBE)", "signs": "agree"}, "clean": {"rev-vdW-DF2": -4.31, "r²SCAN+rVV10": -4.68, "optB88-vdW": -4.43, "RPBE": -2.87}}, "rise_from_the_clean_face_eV": {"rev-vdW-DF2": -0.3, "r²SCAN+rVV10": -0.5, "optB88-vdW": -0.27, "RPBE": -0.27, "range": "0.23 eV, 69% of their mean size (0.23 eV without RPBE)", "signs": "agree"}, "in_rev-vdW-DF2": {"bonded": "Cu to 5 Al; N to 1 Al", "bonded_on_the_clean_face": "Cu to 4 Al and 1 Cu; N to 1 Al", "bonds_to_the_slab_Å": {"Cu1–Al(l)": [2.43, 2.51, 2.52, 2.55, 2.58], "N18–Al(l)": [1.91]}, "own_bonds_Å": {"C2–C6": 1.52, "Cu1–N7": 1.97, "C6–N7": 1.33, "N7–C8": 1.48, "C8–C10": 1.53, "C8–C14": 1.53, "C6–N18": 1.36, "N18–C19": 1.49, "C19–C21": 1.53, "C19–C25": 1.53}, "bader_charge_e": -1.72, "bader_charges_e": {"Cu1": -0.96, "C2": 0.01, "C6": 1.01, "N7": -1.12, "C8": 0.35, "C10": 0.01, "C14": 0.01, "N18": -1.37, "C19": 0.35, "C21": 0.01, "C25": 0.01}, "work_function_eV": {"the_layer_alone": 4.29, "with_it": 3.53}, "structure_Å": "Cu1 0.00 0.00 3.66; C2 -0.02 2.09 7.46; H3 0.75 1.73 8.16; H4 -0.99 1.70 7.79; H5 -0.07 3.18 7.55; C6 0.29 1.68 6.03; N7 -0.21 0.56 5.53; C8 -0.99 -0.35 6.41; H9 -0.64 -0.22 7.45; C10 -0.70 -1.81 6.06; H11 0.38 -2.02 6.07; H12 -1.09 -2.07 5.07; H13 -1.19 -2.47 6.80; C14 -2.48 -0.05 6.34; H15 -2.70 1.00 6.60; H16 -3.05 -0.71 7.01; H17 -2.85 -0.21 5.31; N18 1.08 2.48 5.28; C19 1.80 3.62 5.92; H20 1.85 3.43 7.00; C21 3.25 3.69 5.44; H22 3.76 2.73 5.59; H23 3.31 3.95 4.37; H24 3.79 4.47 5.99; C25 1.06 4.94 5.69; H26 1.04 5.18 4.61; H27 1.57 5.77 6.20; H28 0.02 4.90 6.03; Al(l) 1.16 2.26 3.39; Al(l) 0.52 -1.98 2.20; Al(l) 0.20 0.61 1.32; Al(l) 2.42 -0.34 3.03; Al(l) -1.99 -0.91 2.29"}, "run_times": ["a search for a fragment's layers with the learned potential PET-MAD (140 atoms): 4,751 s on 16 vCPUs (AMD EPYC).", "anneals by molecular dynamics, and relaxations with a learned potential, and not DFT (139 atoms): 157 s on one shared H100.", "relaxations with a learned potential, and not DFT, 2 runs (139 to 167 atoms): 3 to 77 s each on one shared H100.", "rev-vdW-DF2 relaxation of a slab in our DFT code, 8 runs (139 to 167 atoms): 76 to 1,260 s each on 16 vCPUs (AMD EPYC, Intel Xeon).", "rev-vdW-DF2 single point on a slab in our DFT code, with a search for lower electronic states, 4 runs (139 to 167 atoms): 48 to 657 s each on 16 vCPUs (AMD EPYC, Intel Xeon).", "a search for a fragment's poses with the learned potential PET-MAD (167 atoms): 2,095 s on 16 vCPUs (AMD EPYC).", "r²SCAN+rVV10 single point on a slab in our DFT code, with a search for lower electronic states, 2 runs (139 to 167 atoms): 499 to 671 s each on 16 vCPUs (Intel Xeon).", "optB88-vdW single point on a slab in our DFT code, with a search for lower electronic states, 2 runs (139 to 167 atoms): 62 to 150 s each on 16 vCPUs (AMD EPYC, Intel Xeon).", "RPBE single point on a slab in our DFT code, with a search for lower electronic states, 2 runs (139 to 167 atoms): 63 to 289 s each on 16 vCPUs (AMD EPYC, Intel Xeon).", "rev-vdW-DF2 force constants of an adsorbate by finite differences in our DFT code, 5 runs (167 atoms): 861 to 2,261 s each on 16 vCPUs (AMD EPYC, Intel Xeon)."]}